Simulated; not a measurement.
{"formula": "Ca6SnO8", "space_group": "Fm-3m", "property": "point defect", "of": {"defect": "Tb on Ca's site"}, "method": {"name": "HSE06 supercell at one k-point, with the atoms held where r²SCAN left them after a search in PBEsol, and corrected for its size, with the 4f electrons of Tb held in the core, as many as Tb³⁺ has", "program": "VASP 6.6.1, with our DFT code for the band gap and the permittivities, and pydefect 0.10.1 for the correction", "known_error": "This sort of defect wasn't checked systematically, but donors' levels deeper than 0.1 eV were 0.3 eV from measured ones on average, and anion vacancies' 0.5 eV; any level at which the 4f shell of Tb gains or loses an electron is missing, and so is any charge that needs one."}, "notes": ["Charges from +1 to −1 were calculated, in a supercell of 60 atoms whose images lie 9.5 Å apart. There, at one mean-value k-point, away from Γ, VASP relaxed eleven defect structures with PBEsol, and then, with r²SCAN, the best at each charge that the defect held. A relaxation stops, often at its first step in the second functional, once it is predicted to gain under 4 meV more in the first or 8 meV in the second, and that gain is counted. One that runs out of steps may have up to 50 meV left. The size correction (after Kumagai and Oba) uses a static permittivity of 11.1.", "The 4f electrons of Tb are held in the core, so any band edge, level or trapping that they would bring is left out.", "Only the nearest neighbours are listed, so longer bonds may be left out.", "The remaining notes are on the crystal's structure and ground state.", "The gap in r²SCAN is typically 20 to 30% too narrow, by our tests."], "caution": "Some of these results are doubtful; see the notes after them.", "values": {"host_band_gap_eV": 4.9, "stable_charges": null, "transition_levels": [{"charges": "+1/0", "above_valence_band_eV": 4.86, "below_conduction_band_eV": 0.05, "kind": "shallow donor"}, {"charges": "0/-1", "above_valence_band_eV": null, "below_conduction_band_eV": null}]}, "structure": {"cell": {"a": 9.521}, "sites": [["Ca", "24d", 0, 0.25, 0.25], ["Sn", "4a", 0, 0, 0], ["O", "8c", 0.25, 0.25, 0.25], ["O", "24e", 0.2208, 0, 0]], "relaxed_in": "r²SCAN", "starting_structure": "a calculated one, made by putting other elements into a structure from the Materials Project or the Crystallography Open Database and relaxing it with the learned potential PET-OMat"}, "ground_state": {"method": "r²SCAN", "program": "our DFT code", "energy_above_hull_meV_per_atom": 14, "magnetic_order": "none"}, "notes_on_the_results": {"notes": ["VASP then ran HSE06 on two of the defect's structures and on the perfect cell, with the atoms held. Those are the states that were stable in r²SCAN or might become so, and the hybrid hasn't tested any other charge. The valence-band top is the perfect cell's highest level, moved by r²SCAN's step from its k-point to the true top, and the gap of 4.9 eV is HSE06's by our DFT code. These values leave out spin–orbit coupling, which hardly changes the ground state's gap.", "The study in r²SCAN has these doubts. At a charge of −1, but for the move of the conduction-band bottom to HSE06's, electrons are bound hardly more deeply than in the perfect crystal, if at all, and may lie on the host. So that charge isn't counted. Whether a charge more negative than +1 is stable isn't known, since that turns on an energy that this method can't give. The hybrid ran only on its structures, so a level beside a charge of −1 isn't settled here either.", "As the Fermi level rises through the gap, the defect's charge seems to go from +1 to 0, then −1. (+1/0) is shallow: no deeper state of its electron was found, and a hydrogen-like model with a calculated band mass of 0.42 free-electron masses binds it by roughly 0.046 eV. (0/−1) isn't settled, and came out 4.90 eV above the valence-band top and 0.01 eV below the conduction-band bottom.", "Counting from the valence-band top, the study from r²SCAN's energies, in the same gap, has (+1/−1) at 4.77 eV. Not all of that study's levels are settled.", "At a charge of +1, it has 6 O at 2.32 Å, where Ca had 6 O at 2.39 Å. At a charge of −1, it has 6 O at 2.24 to 2.39 Å, where Ca had 6 O at 2.39 Å.", "A shallow level's depth isn't the hybrid's own, since the model takes its mass and permittivity from the study in r²SCAN. HSE06 often makes so wide a gap too narrow, by a few tenths of an eV or, in the widest, by over 2 eV, so levels may lie further from one edge or both than is given, and one just inside the true gap may be missed."]}, "run_times": {"this_property": ["Our DFT code, r²SCAN single point (15 atoms, 4×4×4 k-mesh): 5 s on 4 vCPUs (Intel Xeon).", "Our DFT code, HSE06 single point with band energies (15 atoms, 3×3×3 k-mesh, bands at 1 k-point): 18 s on 16 vCPUs (AMD EPYC).", "Our DFT code, r²SCAN single point with band energies (15 atoms, 5×5×5 k-mesh, bands at 4 k-points): 10 s on 4 vCPUs (AMD EPYC).", "Our DFT code, r²SCAN DFPT Γ-point phonons, permittivity and Born charges with their ground state (15 atoms, 4×4×4 k-mesh, further k-points of its own for the field's response): 35 s on 16 vCPUs (Intel Xeon).", "pydefect, finite-size charge corrections, 13 runs: 2 to 4 s each on 4 vCPUs (AMD EPYC), summing to 39 s.", "Its runs, timed or not, include those on the perfect crystal, and the semilocal search for the defect's structures."]}}